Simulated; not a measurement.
{"formula": "LaAgSe2", "space_group": "Cc", "property": "band gap", "method": {"name": "HSE06, without phonons or spin–orbit coupling, but for the values that name the coupling", "program": "dft", "known_error": "In our tests on 80 compounds of Cu or Ag, HSE06 missed the measured gap by 0.35 eV on average, and was usually too narrow."}, "notes": ["Coordinates of k are in the reciprocal axes of the conventional cell."], "caution": "The crystal's structure or ground state is in some doubt; see the notes after the results.", "structure": {"cell": {"a": 8.464, "b": 8.296, "c": 7.545, "beta": 123.3}, "sites": [["Ag", "4a", 0, 0.1503, 0], ["La", "4a", 0.1309, 0.3711, 0.6049], ["Se", "4a", 0.3656, 0.3759, 0.083], ["Se", "4a", 0.3828, 0.1099, 0.6328]], "relaxed_in": "r²SCAN+rVV10", "starting_structure": "a calculated one from the Alexandria database"}, "values": {"band_gap_eV": 2.01, "gap_type": "indirect", "valence_top_at": "zone-boundary point k = (0, 1, 0)", "conduction_bottom_at": "Γ", "least_direct_gap_eV": 2.67, "least_direct_gap_at": "Γ", "band_gap_with_spin_orbit_eV": 2.01}, "ground_state": {"method": "r²SCAN+rVV10", "program": "dft", "energy_above_hull_meV_per_atom": 103, "band_gap_eV": 1.52, "magnetic_order": "none"}, "notes_on_the_results": {"notes": ["Spin–orbit coupling doesn't change the gap in r²SCAN on this structure, and so is taken not to change HSE06's.", "The remaining notes are on the crystal's structure and ground state.", "The crystal's relaxation moved far from the starting structure.", "Another structure of this formula, one built by analogy with a form of LaCuSe₂, in space group P2_1/c, lies 102 meV per atom below the crystal."]}, "run_times": {"this_property": ["HSE06 single point with band energies (8 atoms, 45 k-points, bands at 6 k-points): 29 s on 16 vCPUs (AMD EPYC).", "r²SCAN single point, 2 runs (8 atoms): 8 s (45 k-points) and 21 s (180 k-points) on 4 vCPUs (AMD EPYC).", "r²SCAN single point with band energies, 2 runs (8 atoms, 45 k-points): 10 s (bands at 19 k-points) and 14 s (bands at 107 k-points) on 4 vCPUs (AMD EPYC).", "r²SCAN+SOC single point with band energies (8 atoms, 45 k-points, with a search for the band edges over many further k-points): 36 s on 16 vCPUs (AMD EPYC).", "Together these used 21 vCPU-minutes.", "Of these, the runs added for a study of the band edges with spin–orbit coupling (methods run: r²SCAN, r²SCAN+SOC) used 13 vCPU-minutes.", "A calculation may also rest on runs that weren't added for it."]}}